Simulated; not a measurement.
{"formula": "Au3Bi", "space_group": "Pmmn", "property": "orbital make-up of the electronic states", "method": {"name": "r²SCAN, with Löwdin's projections of the states", "program": "our DFT code", "known_error": "In our tests on 61 crystals, our DFT code and VASP agreed within 0.05 eV on a centre and 1 point on a share nine times in ten, but another choice of orbitals often changes a share by 10 to 60% of itself, and typically moves a centre by 0.1 eV, or by 0.3 for an early metal's d and 0.7 for a metal's p."}, "notes": ["Our DFT code projects the states on free atoms' orbitals, made orthogonal by Löwdin's method, and our own script averages over energy, so counts and shares are approximate.", "A shell's centre is the mean energy of the middle 80% of its filled states, over all its element's atoms, and its marks are the means around their 10% and 90% points. Its count includes its share of the bonds, so a formally empty shell has one too.", "Energies are from the Fermi level, and states are counted down to −12 eV, or −17 for Bi 6s and Bi 6p. A shell may have gaps between its marks, so its centre is a mean and needn't be a level. Weight in a distant band can pull a mark far out, and the centre too.", "Densities of states are of both spins, and are converged to about 5%, except beside narrow peaks and in dips. Those at the Fermi level are averaged over about 0.1 eV, so beside a steep edge they take in its tail.", "The rest of the states lies in shells that aren't named, such as most elements' outer s, or in no orbital, as between the atoms. Most metals' empty p shells aren't projected on, so their neighbours' counts and shares take in part of that weight.", "These states are calculated without spin–orbit coupling, which would split Au 5d and Bi 6p."], "structure": {"origin_choice": 2, "cell": {"a": 4.534, "b": 5.971, "c": 6.212}, "sites": [["Au", "2a", 0.25, 0.25, 0.24], ["Au", "4e", 0.25, 0.0056, 0.6463], ["Bi", "2b", 0.25, 0.75, 0.1146]], "relaxed_in": "r²SCAN", "starting_structure": "a calculated one, made by putting other elements into a structure from the Materials Project or the Crystallography Open Database and relaxing it with the learned potential PET-OMat"}, "values": {"filled_shells": {"Au 5d": {"electrons_per_atom": 9.7, "centre_eV": -4.43, "lower_mark_eV": -6.1, "upper_mark_eV": -2.7}, "Bi 6s": {"electrons_per_atom": 2.0, "centre_eV": -11.11, "lower_mark_eV": -12.4, "upper_mark_eV": -4.1}, "Bi 6p": {"electrons_per_atom": 3.2, "centre_eV": -3.66, "lower_mark_eV": -6.8, "upper_mark_eV": -0.6}}, "states_at_the_fermi_level_per_eV_per_atom": 0.38, "mean_states_per_eV_per_atom_in_ranges_from_the_fermi_level": {"−1.5 to 0 eV": 0.32, "−0.3 to 0 eV": 0.37, "0 to 0.3 eV": 0.36, "0 to 1.5 eV": 0.34}, "shares_at_the_fermi_level_percent": {"Bi 6p": 43, "Au 5d": 20, "Bi 6s": 1, "the rest": 36}, "states_at_the_fermi_level_per_eV_per_atom_of_its_element": {"Au 5d": 0.1, "Bi 6s": 0.016, "Bi 6p": 0.66}}, "ground_state": {"method": "r²SCAN", "program": "our DFT code", "energy_above_hull_meV_per_atom": 48, "magnetic_order": "none"}, "notes_on_the_results": {"notes": ["Within 1.5 eV of the Fermi level the density of states, per eV and atom and averaged over about 0.1 eV, is highest (0.41) at −1.25 eV. Within 1.5 eV of the Fermi level it is lowest (0.24) at the upper end of that range."]}, "run_times": {"this_property": ["Our DFT code, r²SCAN single point with density of states (8 atoms, 288 k-points, 1,815-point k-mesh for the density of states): 23 s on 16 vCPUs (AMD EPYC)."]}}